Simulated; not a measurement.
{"formula": "BaMg6Tl2", "space_group": "P4/mmm", "property": "electric field gradients and quadrupole couplings", "method": {"name": "r²SCAN", "program": "dft", "known_error": "In our tests on 74 crystals, 83 quadrupole couplings of various elements lay typically 10% from the measured ones, and within 25% four times in five, though small ones can be far off."}, "notes": ["Spin–orbit coupling is left out, which can move the gradients at and beside Tl. In our tests it moved some heavy elements' by next to nothing, and Bi's in Bi₂Se₃ by over half."], "caution": "Some of these results are doubtful; see the notes after them.", "structure": {"cell": {"a": 4.814, "c": 10.469}, "sites": [["Ba", "1a", 0, 0, 0], ["Mg", "1b", 0, 0, 0.5], ["Mg", "1d", 0.5, 0.5, 0.5], ["Mg", "4i", 0, 0.5, 0.3051], ["Tl", "2h", 0.5, 0.5, 0.1471]], "relaxed_in": "r²SCAN", "starting_structure": "a calculated one from the Alexandria database"}, "values": {"sites": null}, "ground_state": {"method": "r²SCAN", "program": "dft", "energy_above_hull_meV_per_atom": 11, "magnetic_order": "none"}, "notes_on_the_results": {"notes": ["The gradients are for atoms at rest. Vzz is the tensor's principal value of largest size, in 10²¹ V/m², and η its asymmetry. C_Q is the size of eQVzz/h, for ²⁵Mg, which has spin 5/2 and Q = +199 mb (Stone, IAEA, INDC(NDS)-0833, 2021). A site's number counts its element's sites in the structure's order. None is given as a value, since a gradient at Mg didn't settle.", "The gradient at Mg1 didn't settle, since its Vzz of about −0.12 changes by 0.05 on a coarser mesh of k-points.", "The gradient at Mg2 didn't settle, since its Vzz of about +0.05 changes by 0.04 on a coarser mesh of k-points.", "At Mg3, Vzz = −0.77 at right angles to c and η = 0.53, so ²⁵Mg has C_Q = 3.72 MHz and its highest NQR line at 1.06 MHz.", "Vzz at other sites: Ba +2.95, Tl +21.6.", "At another element's site that isn't called unsure, a coarser mesh of k-points may change the gradient by up to a quarter, or by 0.04 × 10²¹ V/m² where it is small."]}, "run_times": {"this_property": ["r²SCAN single point with electric field gradients (9 atoms, 1,620 k-points): 17 s on 16 vCPUs (Intel Xeon).", "r²SCAN single point with electric field gradients (9 atoms, 768 k-points): 34 s on 4 vCPUs (Intel Xeon).", "Together these used 6.8 vCPU-minutes."]}}